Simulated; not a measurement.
{"formula": "Sc2ZrCo2", "space_group": "P4/mbm", "property": "altermagnetism and spin splitting", "method": {"name": "r²SCAN", "program": "dft", "known_error": "Its classing of a given order agreed with a second analysis for all 137 antiferromagnets in our tests, so it is as sure as the calculated order and structure."}, "notes": ["The remaining notes are on the crystal's structure and ground state.", "r²SCAN puts the magnetic metals Cr, Fe and Co too low in energy beside many of their compounds, so one that has been made can seem unstable, most of all where that element is among its competing phases.", "r²SCAN can give a metal moments that are too large, or that the real one lacks, and can choose the wrong order."], "caution": "The crystal's structure or ground state is in some doubt; see the notes after the results.", "values": {"is_altermagnet": false, "largest_spin_moment_within_a_sphere_μB": 1.02, "best_other_order_less_best_altermagnet_meV_per_magnetic_atom": -29}, "structure": {"cell": {"a": 6.487, "c": 4.268}, "sites": [["Sc", "4g", 0.1745, 0.6745, 0], ["Zr", "2b", 0, 0, 0.5], ["Co", "4h", 0.3815, 0.8815, 0.5]], "relaxed_in": "r²SCAN", "starting_structure": "a calculated one from the Alexandria database"}, "ground_state": {"method": "r²SCAN", "program": "dft", "energy_above_hull_meV_per_atom": 153, "magnetic_order": "antiferromagnetic"}, "notes_on_the_results": {"notes": ["In the calculated order, spins are parallel out to 2.17 Å, and opposed in half of the Co–Co pairs at 3.67 Å and in none at 4.27 Å. The real crystal's pattern can be another.", "It isn't an altermagnet, since a translation takes one spin's atoms to the other's, which makes the two spins' bands the same at every k-point. Of the orders that were searched, the best altermagnet lies 29 meV per Co higher. That compares the best order of each sort on the structure and k-points of the search's rougher runs, and so leaves out what each gains by relaxing.", "The remaining notes are on the crystal's structure and ground state.", "In its magnetic order, a distortion strains the crystal by up to 1.1%, which is averaged out in the structure that is given."]}}